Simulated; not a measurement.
{"what": "the O 1s XPS line, atom by atom", "series": ["the O 1s line in this stack, by the atom's bonds and depth, with typical atoms of the commonest and the most unlike bondings", "the O 1s line of O in each bonding at an interface, from that of the amorphous Al₂O₃ there, by the stack"], "stack": "Al₂O₃ on Si(001)", "model": "The clean cell has 255 atoms and is 10.9 × 10.9 Å in the plane. It repeats 17 Å of Si and 15 Å of amorphous Al₂O₃, with no vacuum. The cell is a periodic stack of 17 Å of Si(001), at its own r²SCAN lattice in the plane, and 15 Å of amorphous Al₂O₃, of about 3.2 g/cm³. The channel's two faces have 24 Si–O and 4 Si–H bonds, and 2 Si–Si between their own atoms. The film has just enough oxygen to close every shell. The learned potentials NEP89 and PET-MAD melted the film and cooled it over about 110 ps, with restraints that kept the faces' chosen bonds, the layers and a small dipole, and kept it from crystallising. It was chosen from several such quenches for a clean gap and a weak field in the channel, in r²SCAN. r²SCAN made and undid 12 defects in it, to let it settle, and relaxed its atoms and its period. A real interface has many local structures, and this is only one model. The disorder of so small a cell leaves a built-in field of about 0.7 V/nm in the film, in HSE06, which shifts its levels with depth.", "method": "XPS binding energies by ΔSCF in VASP 6.6.1, with plane waves to 420 eV and PAW potentials, in the screened hybrid HSE06, the meta-GGA r²SCAN and the GGA PBEsol, each self-consistent. A binding energy is the total energy with one core electron taken from one atom, less the ground state's, with the atoms held. The valence electrons relax about the hole. The hole is spherical and has no spin, and the other core electrons are frozen, so there are no multiplets, spin–orbit splittings, satellites or widths. The structures were relaxed beforehand in our DFT code's HSE06. The runs have the one k-point (¼, ¼, ¼). The electron leaves the cell, and the hole's periodic images are removed by this study's own solution of Komsa and Pasquarello's model, with the layers' calculated optical permittivities. That leaves a lone hole at its nearest interface, with the thick layer on each side going on for ever, and with any layer of under 8.5 Å between them as it is. No layer has free carriers. The PAW files are Al_GW, H, O and Si_GW. VASP's warning from BRMIX comes once, as a charged cell's run starts from neutral atoms' densities, and is harmless there. Where mixing didn't settle, a run went on by direct minimisation, and any error from FEXCP is that first try's.", "known_errors": "Against measurements, this study's HSE06 values (r²SCAN's at metals) were off on average by 0.32 eV (28.4%) in 55 shifts of atoms at interfaces or defects (with the right sign in 50 of the 51 of 0.3 eV or more), 0.33 eV (12.1%) in 16 shifts between layers (with the right sign in 16 of the 16 of 0.3 eV or more) and 0.42 eV (42% of a typical shift of 1 eV) in 38 lines counted from another element's or from a metal's Fermi level. Our marks are 25% with nine right signs in ten for each of the first two groups, and 0.5 eV for the third. By those, the first misses. Without GeO₂'s values, whose miss led us to change Ge's PAW file, the first group was 0.29 eV (26.6%) off, and the first misses. 49 more measured values have no calculated one. A measured peak's assignment to a bonding is itself often inferred, and some were measured on another shell, as Ga's and Ge's 3d. Of the shifts in the first two groups, O's 12 were 0.50 eV (32.1%) off. As a test of the frozen core, HSE06's shifts between gas molecules were set against all-electron ΔSCF in PySCF: O 1s was, on average over 15 shifts, 0.02 eV (1%) off. In r²SCAN, a cell of twice the area moved six shifts in three clean stacks by up to 0.04 eV (4% of a shift of 1 eV), and a 4 × 4 mesh of k-points by up to 0.01. A shift between two layers includes this model's interface dipole. Its error can only be judged from the band offsets, which have the functional's own error too. In our DFT code's HSE06 its barrier for holes from Si into amorphous Al₂O₃, as a mean over its interfaces, is 0.44 eV (14%) under the median of 4 laboratories' measurements, which span 0.8 eV.", "conventions": "A shift is positive where the binding energy is higher, and counts from a layer's mean line in the clean stack: O 1s from that of the amorphous Al₂O₃. A mean line is that of the layer's regular inner atoms, with their mean initial state and the mean screening of up to three of them. A shift's initial-state part is that of the core's Kohn–Sham level in the ground state, and its final-state part is the rest, which comes from how the hole is screened. Each binding energy is calculated as a difference from the same line in a gas, and put on an absolute scale by the measured O 1s at 539.9 eV in H₂O (as given in Huang, J. Chem. Theory Comput., 20, 7990, 2024). A shift uses no measured value. The valence edge of Si is its bulk's, at the layer's middle in the clean stack, in each functional's own bands, and a crystal's includes spin–orbit coupling. Its distance from this cell's last filled level is our DFT code's, with r²SCAN's for PBEsol. A measurement from the Fermi level is higher by that level's height over the edge. An IAO charge is an atom's charge in our DFT code's intrinsic atomic orbitals, in HSE06, without the hole. Atoms keep their numbers in the clean stack. A depth counts from the plane that divides two layers, which an interface's own atoms can lie on either side of. Interface 1 is the upper (001) face of Si under Al₂O₃. Interface 2 is the lower (001) face of Si under Al₂O₃.", "mean_lines": [{"line": "O 1s", "layer": "amorphous Al₂O₃", "inner_atoms": 62, "of_which_a_hole_counts_in_the_mean": 3, "shift_eV": "the zero", "O 1s binding energy from the valence edge of Si, eV": {"HSE06": 531.23, "r²SCAN": 531.54, "PBEsol": 531.76}, "standard_deviation_of_their_initial_state_shifts_in_PBEsol_eV": 0.49, "slope_of_the_layer's_initial_state_shifts_along_z_in_PBEsol_eV_per_nm": 0.68, "part of the line that is screening by the other layers, in the continuum model, eV": -0.12}], "atoms_with_a_hole": [{"atom": "O105", "place": "0.2 Å into the Si from interface 1", "bonds_angstrom": {"Si99": 1.651, "Si100": 1.657}, "bond_angles_degrees": [148], "iao_charge": -0.89, "O 1s shift, eV": {"HSE06": -0.29, "r²SCAN": -0.29, "PBEsol": -0.31}, "parts_of_PBEsol's_shift_eV": {"initial_state": 0.54, "final_state": -0.85}}, {"atom": "O107", "place": "0.2 Å into the amorphous Al₂O₃ from interface 1", "bonds_angstrom": {"Si101": 1.717, "Si102": 1.73, "Al202": 1.965}, "bond_angles_degrees": [97, 116, 145], "iao_charge": -0.85, "O 1s shift, eV": {"HSE06": 0.73, "r²SCAN": 0.7, "PBEsol": 0.63}, "parts_of_PBEsol's_shift_eV": {"initial_state": 1.45, "final_state": -0.82}}, {"atom": "O109", "place": "0.9 Å into the amorphous Al₂O₃ from interface 1", "bonds_angstrom": {"Si98": 1.664, "Al127": 1.925, "Al153": 1.974}, "bond_angles_degrees": [93, 121, 123], "iao_charge": -0.86, "O 1s shift, eV": {"HSE06": -0.29, "r²SCAN": -0.32, "PBEsol": -0.33}, "parts_of_PBEsol's_shift_eV": {"initial_state": 0.53, "final_state": -0.86}}, {"atom": "O233", "place": "2.5 Å into the amorphous Al₂O₃ from interface 1", "bonds_angstrom": {"Al170": 1.694, "Al219": 1.707}, "bond_angles_degrees": [121], "iao_charge": -0.93, "O 1s shift, eV": {"HSE06": -1.16, "r²SCAN": -1.16, "PBEsol": -1.11}, "parts_of_PBEsol's_shift_eV": {"initial_state": -0.9, "final_state": -0.21}}, {"atom": "O248", "place": "2.7 Å into the amorphous Al₂O₃ from interface 1", "bonds_angstrom": {"Al137": 1.768, "Al197": 1.811, "Al214": 1.939}, "bond_angles_degrees": [97, 111, 144], "iao_charge": -0.9, "O 1s shift, eV": {"HSE06": -0.42, "r²SCAN": -0.41, "PBEsol": -0.41}, "parts_of_PBEsol's_shift_eV": {"initial_state": -0.24, "final_state": -0.17}}, {"atom": "O196", "place": "3.9 Å into the amorphous Al₂O₃ from interface 1", "bonds_angstrom": {"Al169": 1.79, "Al161": 1.871, "Al220": 1.952, "Al168": 2.137}, "iao_charge": -0.87, "O 1s shift, eV": {"HSE06": -0.31, "r²SCAN": -0.3, "PBEsol": -0.28}, "parts_of_PBEsol's_shift_eV": {"initial_state": -0.15, "final_state": -0.13}}, {"atom": "O201", "place": "6.9 Å into the amorphous Al₂O₃ from interface 1", "bonds_angstrom": {"Al254": 1.752, "Al148": 1.898, "Al132": 2.097}, "bond_angles_degrees": [94, 100, 123], "iao_charge": -0.88, "O 1s shift, eV": {"HSE06": -0.62, "r²SCAN": -0.61, "PBEsol": -0.57}, "parts_of_PBEsol's_shift_eV": {"initial_state": -0.31, "final_state": -0.26}}, {"atom": "O228", "place": "7.1 Å into the amorphous Al₂O₃ from interface 1", "bonds_angstrom": {"Al212": 1.746, "Al192": 1.786, "Al162": 1.846}, "bond_angles_degrees": [105, 125, 129], "iao_charge": -0.91, "O 1s shift, eV": {"HSE06": 0.43, "r²SCAN": 0.43, "PBEsol": 0.39}, "parts_of_PBEsol's_shift_eV": {"initial_state": 0.28, "final_state": 0.11}}, {"atom": "O221", "place": "6.7 Å into the amorphous Al₂O₃ from interface 2", "bonds_angstrom": {"Al191": 1.763, "Al194": 1.777, "Al181": 1.848}, "bond_angles_degrees": [98, 127, 133], "iao_charge": -0.9, "O 1s shift, eV": {"HSE06": 0.17, "r²SCAN": 0.16, "PBEsol": 0.14}, "parts_of_PBEsol's_shift_eV": {"initial_state": -0.01, "final_state": 0.15}}, {"atom": "O227", "place": "5.4 Å into the amorphous Al₂O₃ from interface 2", "bonds_angstrom": {"Al226": 1.818, "Al181": 1.824, "Al162": 1.963, "Al253": 2.285}, "iao_charge": -0.88, "O 1s shift, eV": {"HSE06": 0.5, "r²SCAN": 0.48, "PBEsol": 0.47}, "parts_of_PBEsol's_shift_eV": {"initial_state": 0.55, "final_state": -0.08}}, {"atom": "O135", "place": "3.6 Å into the amorphous Al₂O₃ from interface 2", "bonds_angstrom": {"Al140": 1.703, "Al160": 1.703}, "bond_angles_degrees": [136], "iao_charge": -0.97, "O 1s shift, eV": {"HSE06": -1.6, "r²SCAN": -1.57, "PBEsol": -1.55}, "parts_of_PBEsol's_shift_eV": {"initial_state": -1.51, "final_state": -0.04}}, {"atom": "O119", "place": "1.0 Å into the amorphous Al₂O₃ from interface 2", "bonds_angstrom": {"Si1": 1.685, "Al163": 1.83, "Al182": 1.897}, "bond_angles_degrees": [101, 128, 131], "iao_charge": -0.87, "O 1s shift, eV": {"HSE06": 0.8, "r²SCAN": 0.76, "PBEsol": 0.69}, "parts_of_PBEsol's_shift_eV": {"initial_state": 1.23, "final_state": -0.54}}, {"atom": "O122", "place": "0.5 Å into the amorphous Al₂O₃ from interface 2", "bonds_angstrom": {"Si4": 1.608, "Al163": 1.688}, "bond_angles_degrees": [145], "iao_charge": -0.93, "O 1s shift, eV": {"HSE06": -0.83, "r²SCAN": -0.83, "PBEsol": -0.83}, "parts_of_PBEsol's_shift_eV": {"initial_state": -0.32, "final_state": -0.51}}], "agreement_of_the_functionals_on_those_shifts": {"margin": 0.1, "all methods": {"on_each_atom's_sign": {"agree": 13, "disagree": 0}, "on_each_pair's_order": {"agree": 71, "disagree": 0, "too_close_to_tell": 7}}, "r²SCAN against HSE06": {"on_each_atom's_sign": {"agree": 13, "disagree": 0}, "on_each_pair's_order": {"agree": 72, "disagree": 0, "too_close_to_tell": 6}, "mean_difference": -0.00538, "mean_absolute_difference_as_percent_of_the_mean_size": 2.3, "mean_absolute_difference_in_changes_between_atoms_as_percent_of_their_mean_size": 2.7}, "PBEsol against HSE06": {"on_each_atom's_sign": {"agree": 13, "disagree": 0}, "on_each_pair's_order": {"agree": 71, "disagree": 0, "too_close_to_tell": 7}, "mean_difference": -0.0138, "mean_absolute_difference_as_percent_of_the_mean_size": 6.9, "mean_absolute_difference_in_changes_between_atoms_as_percent_of_their_mean_size": 7.1}}, "PBEsol's initial-state shifts of all the O atoms, with no hole": [{"layer": "amorphous Al₂O₃", "bonded_to": "two Al", "atoms": 4, "mean_eV": -1.28, "range_eV": [-1.51, -0.9]}, {"layer": "amorphous Al₂O₃", "bonded_to": "three Al", "atoms": 63, "mean_eV": -0.01, "range_eV": [-1.02, 0.88]}, {"layer": "amorphous Al₂O₃", "bonded_to": "four Al", "atoms": 8, "mean_eV": 0.19, "range_eV": [-0.42, 1.12]}, {"layer": "amorphous Al₂O₃", "bonded_to": "two Al and one Si", "atoms": 4, "mean_eV": 0.76, "range_eV": [0.36, 1.23]}, {"layer": "amorphous Al₂O₃", "bonded_to": "one Al and one Si", "atoms": 8, "mean_eV": -0.33, "range_eV": [-0.55, -0.17]}, {"layer": "amorphous Al₂O₃", "bonded_to": "two Si and one Al", "atoms": 2, "mean_eV": 1.53, "range_eV": [1.45, 1.6]}, {"layer": "amorphous Al₂O₃", "bonded_to": "two Si", "atoms": 4, "mean_eV": 0.46, "range_eV": [0.29, 0.59]}], "median minutes for one hole on 32 CPUs, with each functional starting from the last one's orbitals": {"PBEsol": 3.4, "r²SCAN": 4.5, "HSE06": 20.5}, "run_times": ["single points of the ground state in VASP, in PBEsol, then r²SCAN, then HSE06 (255 atoms): 1,375 s on 32 vCPUs (Intel Xeon).", "single points with a core hole in VASP, in PBEsol, then r²SCAN, then HSE06, 13 runs (255 atoms): 1,057 to 2,498 s each on 32 vCPUs (AMD EPYC, Intel Xeon)."]}